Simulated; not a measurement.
{"material": "amorphous Si₉₅Al₅ oxynitride with 44% N", "nominal_atomic_percent": {"Al": 1.91, "N": 27.2, "O": 34.62, "Si": 36.28}, "how_its_cells_were_made": "The learned potential PET-MAD-S 1.6 cooled 6 melts of about 100 atoms (starting temperature 3900 to 4300 K) at 86 to 95 K/ps, with its pressure corrected to DFT's, to 45% of their starting temperature, and then to 300 K in a few ps. VASP, in r²SCAN+rVV10 without spin, then relaxed each glass's atoms and volume at 0 K. Springs kept the hot anions from pairing. So fast a quench leaves more disorder than a real glass has, and the composition may really crystallise or unmix.", "cell": "Number 5 of 6. One cell's values scatter about the glass's.", "atoms_in_the_cell": {"Al": 2, "N": 26, "O": 34, "Si": 35}, "structure": {"method": "A learned potential's quench, last relaxed in r²SCAN+rVV10 by our DFT code.", "cubic_cell_side_angstrom": 10.612, "positions_angstrom": {"Al": [[4.03, 4.91, 5.23], [7.25, 2.8, 1.27]], "N": [[8.33, 5.81, 0.14], [0.0, 6.88, 9.2], [1.65, 2.13, 5.59], [1.44, 0.16, 7.49], [10.01, 1.64, 9.22], [8.46, 4.57, 5.12], [2.25, 4.99, 5.93], [7.89, 3.15, 7.74], [5.66, 5.02, 4.28], [9.46, 0.58, 7.01], [10.32, 2.46, 3.47], [10.28, 3.48, 6.35], [10.51, 10.61, 4.86], [4.11, 3.09, 4.76], [0.95, 2.87, 0.69], [7.13, 1.24, 8.98], [5.95, 6.08, 9.22], [9.07, 3.21, 1.05], [0.11, 9.28, 9.17], [3.46, 0.33, 4.44], [6.42, 2.59, 2.88], [4.91, 3.63, 8.31], [6.11, 9.05, 9.36], [5.57, 8.73, 4.61], [3.84, 1.34, 7.1], [6.58, 3.65, 10.43]], "O": [[6.14, 0.73, 4.84], [8.83, 5.68, 7.59], [9.5, 8.27, 0.85], [5.28, 0.28, 0.05], [3.89, 6.81, 5.79], [2.1, 3.33, 7.95], [7.75, 8.83, 2.68], [4.92, 10.37, 2.59], [3.99, 8.46, 0.44], [10.46, 4.95, 2.15], [8.15, 7.48, 8.89], [7.85, 5.05, 2.64], [1.47, 0.46, 10.33], [1.57, 7.57, 7.12], [1.42, 7.82, 0.66], [8.25, 0.73, 3.09], [8.03, 9.43, 5.21], [3.43, 6.06, 8.17], [9.89, 8.48, 6.69], [2.79, 1.25, 1.8], [3.3, 2.15, 9.87], [3.29, 6.58, 2.04], [2.56, 9.22, 2.5], [3.44, 9.9, 8.99], [8.28, 2.09, 5.08], [3.74, 5.06, 10.46], [4.15, 4.05, 2.23], [10.13, 10.36, 2.13], [5.76, 5.89, 1.27], [9.97, 4.39, 9.39], [7.94, 10.4, 0.51], [7.6, 6.94, 4.48], [6.03, 7.66, 7.07], [3.84, 9.25, 6.6]], "Si": [[3.3, 0.04, 2.73], [6.68, 5.4, 10.61], [0.1, 8.1, 10.4], [9.46, 3.2, 4.82], [4.21, 5.42, 1.36], [0.21, 8.05, 7.95], [10.59, 3.29, 2.01], [7.3, 5.39, 4.17], [8.78, 9.51, 1.59], [6.53, 2.95, 8.84], [2.2, 1.74, 0.37], [8.95, 5.0, 1.47], [6.76, 10.53, 10.0], [6.6, 7.58, 8.62], [7.2, 1.58, 4.0], [5.07, 10.31, 4.22], [9.89, 0.71, 3.43], [5.12, 3.57, 3.47], [2.59, 6.38, 6.83], [8.79, 4.3, 6.83], [9.16, 6.02, 9.18], [1.4, 3.59, 6.46], [4.88, 8.13, 6.05], [0.55, 0.92, 6.21], [8.64, 1.59, 8.13], [3.53, 2.58, 8.3], [9.37, 9.83, 5.97], [7.25, 8.46, 4.18], [10.18, 3.04, 10.18], [0.53, 0.28, 9.02], [3.33, 1.75, 5.41], [2.8, 8.02, 1.43], [4.49, 5.2, 9.02], [3.15, 10.43, 7.5], [4.6, 9.52, 10.03]]}}, "density": {"method": "The volume that VASP's r²SCAN+rVV10 gave after the learned potential's quench.", "known_error": "It was 4% from the measured density (root mean square) in 45 oxide glasses and dense films.", "g_per_cm3": 2.7}, "thermal_conductivity": {"method": "Calculated by the harmonic theory of Allen and Feldman, in r²SCAN+rVV10 without spin, by our plane-wave PAW DFT code. That relaxed the cell's atoms again at its volume, to 0.003 eV/Å, and found its force constants by perturbation theory, at 500 eV and Γ. They were interpolated to 4×4×4 wavevectors, with the long-ranged forces of the Born charges. A mode's diffusivity sums its couplings to the others by the heat flux, and we gave that sum's delta function a Gaussian's standard deviation of 1.7 meV, which is four spacings of the lower half of the modes. The modes have Bose–Einstein statistics, and the structure is frozen at every temperature. Anharmonicity, the long free paths of sound waves, any electrons' heat and a film's interfaces are left out.", "known_error": "It usually reads low, and it failed its check on films. For about 55 bulk oxide glasses at room temperature, it gave a median 0.8 of the measured value, and 0.65 to 1.1 for eight in ten. About a quarter of those were measured as diffusivities, which we multiplied by our own heat capacities. For 19 oxide and nitride films the median was 0.8 too, but that range was 0.5 to 1.6, and it predicted the changes between one laboratory's films no better than assuming none. In–Zn and In–Ga–Zn oxides read 0.45 to 0.75, and no oxide of Hf or Zr could be checked. Other temperatures are nearly unchecked, and the cold values can be much lower still, as Si₃N₄'s was at 100 K.", "at_300_k_w_per_m_k": 1.13, "along_x_y_and_z_at_300_k_w_per_m_k": [1.14, 1.15, 1.09], "by_temperature_w_per_m_k": {"100 K": 0.454, "150 K": 0.7, "200 K": 0.884, "250 K": 1.02, "300 K": 1.13, "400 K": 1.27, "500 K": 1.37, "600 K": 1.42}}, "dielectric_response": {"method": "Perturbation theory in r²SCAN+rVV10 by our DFT code, on a shifted 2×2×2 mesh, with the ions' part from the harmonic modes at Γ. One soft mode can dominate that part in a cell.", "known_error": "These weren't themselves checked against measurements. In 356 oxide cells both constants were a median 2% above those of a method in VASP, whose static constant erred by about 25% against measured oxides. That one was 1.6 to 1.8 times too high for five of nine films with much La or Zr, and only 0.4 to 0.6 of the four highest measured constants, those of Nb₂O₅, SrTa₂O₆, LaLuO₃ and a bismuth borate.", "electronic_dielectric_constant": 2.99, "static_dielectric_constant": 5.9, "mean_born_charges_e": {"Al": 2.65, "N": -2.15, "O": -1.81, "Si": 3.2}}, "run_times": ["r²SCAN+rVV10 relaxation, perturbation theory with a field and Allen–Feldman sums in our DFT code (97 atoms): 381 s on 16 vCPUs (AMD EPYC)."]}